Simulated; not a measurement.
{"formula": "Sr3RhAmO6", "space_group": "R-3c", "property": "orbital make-up of the electronic states", "method": {"name": "r²SCAN, with Löwdin's projections of the states", "program": "our DFT code", "known_error": "In our tests on 61 crystals, our DFT code and VASP agreed within 0.05 eV on a centre and 1 point on a share nine times in ten, but another choice of orbitals often changes a share by 10 to 60% of itself, and typically moves a centre by 0.1 eV, or by 0.3 for an early metal's d and 0.7 for a metal's p."}, "notes": ["Our DFT code projects the states on free atoms' orbitals, made orthogonal by Löwdin's method, and our own script averages over energy, so counts and shares are approximate.", "A shell's centre is the mean energy of the middle 80% of its filled states, over all its element's atoms, and its marks are the means around their 10% and 90% points. Its count includes its share of the bonds, so a formally empty shell has one too.", "What a shell has below the lowest energy that is counted, as in the 2s bands of N, O and F, is left out, so its count can be short.", "Energies are from the valence-band top, and states are counted down to −12 eV. A shell may have gaps between its marks, so its centre is a mean and needn't be a level. Weight in a distant band can pull a mark far out, and the centre too.", "In reality the 5f states of Am are much changed by spin–orbit coupling and by correlation, which are left out, so their figures are only a rough guide.", "The shares of the highest filled and the lowest empty state are means over any states that are degenerate with them. Those within 0.3 eV can differ, since a flatter band nearby can outweigh that state.", "The rest of the states lies in shells that aren't named, such as most elements' outer s, or in no orbital, as between the atoms. Most metals' empty p shells aren't projected on, so their neighbours' counts and shares take in part of that weight.", "The empty d shell of Sr is projected on for the shares, and not for the counts.", "The d shells of Sr and Am are wide enough to take in part of the neighbours' states, so their weight in the filled states can be too high.", "The remaining notes are on the crystal's structure and ground state.", "Nearly all the compounds of Am from which the hull is built are copies of like elements' compounds, so a missing competing phase is likelier than usual.", "A partly filled 5f shell has several states in r²SCAN, and a calculation can end in one that is up to 0.1 eV per atom above the lowest, with another gap and another ranking of the magnetic orders. In our tests against measurement, r²SCAN bound trivalent americium too weakly, by about 0.8 eV for each Am atom, and tetravalent by 0.4. So it can make americium divalent where it really isn't.", "The ground state's moments on americium are the spins alone, without the orbital moments that spin–orbit coupling brings. In trivalent americium, the usual kind, the orbital moment cancels the spin, so americium may really have no moment.", "r²SCAN puts the filled 5f levels of americium too high and the empty ones too low, so the real gap may be much wider than r²SCAN's, as it was by 1.5 to 2 eV in our tests of three dioxides.", "The ground state's two gaps alone don't show whether spin–orbit coupling has inverted the bands.", "With spin–orbit coupling a gap in r²SCAN is usually too narrow, unless the bands are inverted, so it needn't be nearer the real one than the gap without.", "r²SCAN can choose the wrong magnetic order, or give one to a crystal that really has none."], "structure": {"cell": {"a": 9.825, "c": 11.49}, "sites": [["Sr", "18e", 0.37, 0, 0.25], ["Rh", "6b", 0, 0, 0], ["Am", "6a", 0, 0, 0.25], ["O", "36f", 0.0239, 0.1824, 0.3924]], "relaxed_in": "r²SCAN", "starting_structure": "a guess, made by putting other elements into another crystal's structure, with its cell estimated from like compounds, by learned potentials and a fit to DFT's volumes"}, "values": {"filled_shells": {"Rh 4d": {"electrons_per_atom": 7.3, "centre_eV": -3.43, "lower_mark_eV": -5.7, "upper_mark_eV": -1.1}, "Am 6d": {"electrons_per_atom": 1.3, "centre_eV": -4.28, "lower_mark_eV": -5.8, "upper_mark_eV": -2.1}, "Am 5f": {"electrons_per_atom": 6.3, "centre_eV": -0.64, "lower_mark_eV": -2.8, "upper_mark_eV": 0.0}, "O 2p": {"electrons_per_atom": 5.1, "centre_eV": -3.81, "lower_mark_eV": -5.5, "upper_mark_eV": -2.1}}, "shares_within_0.3_eV_of_the_valence_band_top_percent": {"Am 5f": 84, "O 2p": 12, "Am 6d": 1, "Sr 4d": 1, "the rest": 1}, "shares_within_0.3_eV_of_the_conduction_band_bottom_percent": {"Am 5f": 83, "O 2p": 9, "Rh 4d": 6, "Sr 4d": 1, "the rest": 1}, "shares_of_the_highest_filled_state_percent": {"Am 5f": 81, "O 2p": 15, "Am 6d": 1, "Sr 4d": 1, "the rest": 1}, "shares_of_the_lowest_empty_state_percent": {"Am 5f": 84, "O 2p": 8, "Rh 4d": 6, "Sr 4d": 1, "the rest": 1}}, "ground_state": {"method": "r²SCAN", "program": "our DFT code", "energy_above_hull_meV_per_atom": 30, "magnetic_order": "antiferromagnetic"}, "run_times": {"this_property": ["Our DFT code, r²SCAN single point with density of states, 2 runs (22 atoms, 5×5×5 k-mesh, 8×8×8 k-mesh for the density of states, spin-polarised): 2.8 to 2.9 min each on 16 vCPUs (Intel Xeon).", "Of these, the runs added for the analysis of the shells (methods run: r²SCAN) used 47 vCPU-minutes.", "Of these, the runs added for the analysis of the band edges (methods run: r²SCAN) used 45 vCPU-minutes.", "A calculation may also rest on runs that weren't added for it."]}}